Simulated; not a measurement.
{"formula": "Au7Sb", "space_group": "C2/m", "property": "electric field gradients and quadrupole couplings", "method": {"name": "r²SCAN", "program": "dft", "known_error": "These runs use's own PAW data, which differ from the ground state's."}, "notes": ["The gradients are for atoms at rest. Vzz is the tensor's principal value of largest size. A coupling is the size of eQVzz/h, for the isotope's tabulated quadrupole moment Q (Stone, IAEA, INDC(NDS)-0833, 2021). A site's number counts its element's sites in the structure's order.", "Spin–orbit coupling is left out, which can move the gradients at and beside Au and Sb. In our tests it moved some heavy elements' by next to nothing, and Bi's in Bi₂Se₃ by over half."], "caution": "Some of these results are doubtful; see the notes after them.", "structure": {"cell": {"a": 9.374, "b": 3.989, "c": 8.602, "beta": 112.79}, "sites": [["Au", "2a", 0, 0, 0], ["Au", "4i", 0.2395, 0, 0.3654], ["Au", "4i", 0.2584, 0, 0.8814], ["Au", "4i", 0.5102, 0, 0.7615], ["Sb", "2c", 0, 0, 0.5]], "relaxed_in": "r²SCAN", "starting_structure": "a calculated one from the Alexandria database"}, "values": {"sites": {"Au1": {"Vzz_1e21_V_per_m2": 4.0, "asymmetry": 0.04, "Vzz_axis": "at 48° to its shortest bond (to Au)", "isotope": "197Au", "quadrupole_coupling_size_MHz": 52.9, "highest_NQR_line_MHz": 26.4}, "Au2": {"Vzz_1e21_V_per_m2": -3.28, "asymmetry": 0.71, "Vzz_axis": "at 24° to its shortest bond (to Sb)", "isotope": "197Au", "quadrupole_coupling_size_MHz": 43.4, "highest_NQR_line_MHz": 23.5}, "Au3": {"Vzz_1e21_V_per_m2": 5.39, "asymmetry": 0.41, "Vzz_axis": "along its bonds to Au and Sb", "isotope": "197Au", "quadrupole_coupling_size_MHz": 71.3, "highest_NQR_line_MHz": 36.6}, "Au4": {"Vzz_1e21_V_per_m2": -6.85, "asymmetry": 0.05, "Vzz_axis": "at 68° to its shortest bond (to Au)", "isotope": "197Au", "quadrupole_coupling_size_MHz": 90.6, "highest_NQR_line_MHz": 45.3}, "Sb": {"Vzz_1e21_V_per_m2": -6.19, "asymmetry": 0.88, "isotope": "121Sb", "quadrupole_coupling_size_MHz": 81.3, "highest_NQR_line_MHz": 21.9}}}, "ground_state": {"method": "r²SCAN", "program": "dft", "energy_above_hull_meV_per_atom": 71, "magnetic_order": "none"}, "notes_on_the_results": {"notes": ["By Löwdin's projections in the DFT code, Au1's d orbitals hold 9.78 electrons, and dxy + dx²−y² − (dxz + dyz)/2 − dz² is 0.00, with z along the axis of Vzz; Au3's d orbitals hold 9.78 electrons, and dxy + dx²−y² − (dxz + dyz)/2 − dz² is 0.00, with z along the axis of Vzz; Au4's d orbitals hold 9.75 electrons, and dxy + dx²−y² − (dxz + dyz)/2 − dz² is −0.01, with z along the axis of Vzz. These counts move charge from anions to cations, so they compare only between sites with like neighbours, and to about 0.03 electron. A positive imbalance makes Vzz more positive, but uneven p orbitals, which aren't counted, often outweigh it.", "The gradient at Au1, Au2, Au3 and Au4 is less sure than the known error says. Those of linear gold(I) were 11 to 38% too small, and those of square-planar gold(III) up to 1.9 mm/s off, most of all where the measured one is near zero.", "At Sb, a coarser mesh of k-points may change the gradient by up to a quarter, or by 0.04 × 10²¹ V/m² where it is small.", "Where the asymmetry is near 1, Vzz's sign and axis say little."]}, "run_times": {"this_property": ["r²SCAN single point with electric field gradients (8 atoms, 3,267 k-points): 1.8 min on 16 vCPUs (Intel Xeon).", "r²SCAN single point with electric field gradients on a coarser k-mesh as a check (8 atoms, 1,512 k-points): 25 s on 16 vCPUs (Intel Xeon).", "r²SCAN single point (8 atoms, 675 k-points): 17 s on 16 vCPUs (AMD EPYC).", "Together these used 40 vCPU-minutes."]}}